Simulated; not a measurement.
{"formula": "PtRhTe2", "space_group": "Amm2", "property": "orbital make-up of the electronic states", "method": {"name": "r²SCAN, with Löwdin's projections of the states", "program": "our DFT code", "known_error": "In our tests on 61 crystals, our DFT code and VASP agreed within 0.05 eV on a centre and 1 point on a share nine times in ten, but another choice of orbitals often changes a share by 10 to 60% of itself, and typically moves a centre by 0.1 eV, or by 0.3 for an early metal's d and 0.7 for a metal's p."}, "notes": ["Our DFT code projects the states on free atoms' orbitals, made orthogonal by Löwdin's method, and our own script averages over energy, so counts and shares are approximate.", "A shell's centre is the mean energy of the middle 80% of its filled states, over all its element's atoms, and its marks are the means around their 10% and 90% points. Its count includes its share of the bonds, so a formally empty shell has one too.", "Energies are from the Fermi level, and states are counted down to −12 eV, or −17 for Te 5s and Te 5p. A shell may have gaps between its marks, so its centre is a mean and needn't be a level. Weight in a distant band can pull a mark far out, and the centre too.", "Densities of states are of both spins, and are converged to about 5%, except beside narrow peaks and in dips. Those at the Fermi level are averaged over about 0.1 eV, so beside a steep edge they take in its tail.", "The rest of the states lies in shells that aren't named, such as most elements' outer s, or in no orbital, as between the atoms. Most metals' empty p shells aren't projected on, so their neighbours' counts and shares take in part of that weight.", "These states are calculated without spin–orbit coupling, which would split Pt 5d and Te 5p."], "structure": {"cell": {"a": 5.005, "b": 4.837, "c": 7.567}, "sites": [["Pt", "2a", 0, 0, 0], ["Rh", "2b", 0.5, 0, 0.2069], ["Te", "2a", 0, 0, 0.3462], ["Te", "2b", 0.5, 0, 0.8595]], "relaxed_in": "r²SCAN", "starting_structure": "a calculated one from the Alexandria database"}, "values": {"filled_shells": {"Pt 5d": {"electrons_per_atom": 9.0, "centre_eV": -3.51, "lower_mark_eV": -5.6, "upper_mark_eV": -1.5}, "Rh 4d": {"electrons_per_atom": 8.4, "centre_eV": -2.23, "lower_mark_eV": -4.7, "upper_mark_eV": -0.7}, "Te 5s": {"electrons_per_atom": 1.8, "centre_eV": -12.14, "lower_mark_eV": -13.3, "upper_mark_eV": -5.7}, "Te 5p": {"electrons_per_atom": 4.0, "centre_eV": -4.29, "lower_mark_eV": -6.5, "upper_mark_eV": -0.9}}, "states_at_the_fermi_level_per_eV_per_atom": 0.49, "mean_states_per_eV_per_atom_in_ranges_from_the_fermi_level": {"−1.5 to 0 eV": 0.9, "−0.3 to 0 eV": 0.56, "0 to 0.3 eV": 0.44, "0 to 1.5 eV": 0.42}, "shares_at_the_fermi_level_percent": {"Te 5p": 42, "Rh 4d": 32, "Pt 5d": 15, "Te 5s": 3, "the rest": 8}, "states_at_the_fermi_level_per_eV_per_atom_of_its_element": {"Pt 5d": 0.31, "Rh 4d": 0.62, "Te 5s": 0.03, "Te 5p": 0.41}}, "ground_state": {"method": "r²SCAN", "program": "our DFT code", "energy_above_hull_meV_per_atom": 151, "magnetic_order": "none"}, "notes_on_the_results": {"notes": ["Within 1.5 eV of the Fermi level the density of states, per eV and atom and averaged over about 0.1 eV, is highest (1.43) at the lower end of that range. Within 1.5 eV of the Fermi level it is lowest (0.33) at +0.65 eV."]}, "run_times": {"this_property": ["Our DFT code, r²SCAN single point with density of states (4 atoms, 567 k-points, 3,328-point k-mesh for the density of states): 2.1 min on 4 vCPUs (Intel Xeon)."]}}